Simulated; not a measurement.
{"title": "Dissociative adsorption, on bare Si(100), with buckled dimers (p(2×2)): GaEt₃ dissociates at its bond to Et", "sort": "dissociative adsorption", "process": "Steps of this sort occur in chemical vapour and atomic layer deposition. These molecules and this surface are one of many combinations that were calculated for comparison, and need not be a working process.", "equation": "GaEt₃ → GaEt₂* + Et*", "notation": "A star marks what is bound to the surface. Et is ethyl.", "surface": "bare Si(100), with buckled dimers (p(2×2))", "molecules": ["GaEt₃, triethylgallium (TEGa)"], "series": [{"series": "on several surfaces: GaEt₃ dissociates at its bond to Et", "what_changes": "the surface", "here": "bare Si(100), with buckled dimers (p(2×2))"}, {"series": "on bare Si(100), with buckled dimers (p(2×2)): MEt₃ dissociates at its bond to Et", "what_changes": "the central atom M", "here": "Ga"}, {"series": "on bare Si(100), with buckled dimers (p(2×2)): GaL₃ dissociates at its bond to L", "what_changes": "the ligand L", "here": "Et"}], "method": {"slab": "The slab was cut from the bulk crystal, with 7 atomic layers and an H-capped back. The lowest 2 layers and their H are held. The cell has r²SCAN+rVV10's own lattice constants. The p(2×2) buckling stands in for the real face's closely related c(4×2). For this record DFT relaxed all but the 32 held atoms of the slab's 72 (Si₅₆H₁₆), in a periodic cell of 10.87 by 10.87 Å at 90° (1.18 nm²) that is 27.5 Å high. Any DFT that went into making the slab beforehand, as for its lattice constants, was done in our DFT code, another plane-wave PAW code.", "dft": "Plane-wave PAW DFT in VASP 6.6.1, with a cutoff of 500 eV, a 2×2 mesh of k-points shifted from Γ by 0.5 and 0.5 of a step, Gaussian smearing of 0.01 eV and a dipole correction. Each gas is one molecule in a box, at the same cutoff. The PAW datasets are VASP's C_GW_new, Ga_d, H_GW and Si, whose projectors are applied in real space on slabs. Structures were converged on r²SCAN+rVV10's own forces, to 0.03 eV/Å unless a doubt says otherwise, by our optimiser, in which a learned potential only chooses the next point. Each energy is then a single point from a fresh start, with its total moment held at a whole number. Where a closed shell on a slab had orbitals that polarise easily, or a narrow gap, a start with opposed moments was tried too, and a triplet if that won, if the gap was narrow or, in r²SCAN+rVV10, if one atom had filled and empty levels close together. A molecule with a small gap was tried at other total moments. Other methods began from r²SCAN+rVV10's moments, and on a slab kept an open shell's total. The lowest state is given, and that search can miss a lower one. The values in HSE06-D3(BJ), rev-vdW-DF2 and RPBE are such single points on r²SCAN+rVV10's structures, and not those methods' own minima or saddles. RPBE has no dispersion term, so can put a state that dispersion binds, as it does a large adsorbed molecule, far too high. Short launches in RPBE start each run, seed its spins, and print the charges of r²SCAN+rVV10's orbitals, which they then hold still. Their energies and forces, of which VASP can warn, aren't used.", "search": "Paths were searched with the potential PET-MAD (PET-MAD-S 1.6, learned from r²SCAN without spin), with D3(BJ) added. From 8 choices of reacting atoms it relaxed 221 poses with the bonds half made, tried to climb from 32 of them to saddles, and drove the bonds from 20 other starts, and found 18 paths, repeats included. The choices were of these sorts: with the molecule's Ga brought to a Si atom bonded to three Si, and its C to a Si atom bonded to three Si, across the bond between those; with the molecule's Ga brought to a Si atom bonded to three Si, and its C to a Si atom bonded to three Si. A second learned potential made 171 further searches for saddles and relaxed 200 poses of the adsorbed gas. One of the lowest paths was then tried in DFT. A lower path, or another reaction altogether, may exist. Any barrier between the gas and the path's start wasn't searched for in DFT."}, "known_errors": ["This sort of step missed our check against measurements. Against 2 measured activation energies of water's and methanol's sticking on Si(001), with zero-point terms added, r²SCAN+rVV10 was off by 0.45 eV on average (123% of their mean size), and too low in each. On the same structures the error was 0.27 eV (74%) in HSE06-D3(BJ), 0.33 eV (92%) in rev-vdW-DF2, 0.15 eV (40%) in RPBE. An apparent activation energy of sticking is only a rough measure of the saddle's energy from the gas. No precursor was checked. These checks, and any counts of repeated searches, are from calculations in our DFT code, another code. On our DFT code's structures for 81 cases, VASP's barriers and energies differed from that code's by a mean 0.016 eV in r²SCAN+rVV10 (1.4% of their mean size), by 0.009 eV or less in HSE06-D3(BJ) and RPBE (under 1%), and by 0.031 eV in rev-vdW-DF2 (3%). In the 38 quickest of 64 cases that were repeated whole, r²SCAN+rVV10's values differed by a median 0.013 eV (1%). But three of those searches ended with another path or site, and had values up to fourfold, or 1.5 eV, apart.", "In 97 random steps of this kind, searched with one potential, a second search with twice the tries found a path more than 0.1 eV lower, or one with no barrier, in 16, where barriers averaged 0.9 eV. Three slower ones hadn't ended, and neither search can find a mechanism that wasn't among its routes.", "In our DFT code, a finer k-mesh moved barriers and reaction energies by under 0.01 eV on average (under 1%), and by 0.17 eV at most.", "Energies are electronic ones, extrapolated to no smearing, with no zero-point, thermal or entropy terms and no spin–orbit coupling. They hold for this slab and coverage, and the slab's size wasn't varied for this case."], "reacting_bonds": {"site_and_mechanism": "with the molecule's Ga brought to a Si atom bonded to three Si, and its C to a Si atom bonded to three Si, across the bond between those", "bonds_to_form": ["Ga73–Si50", "C82–Si53"], "bonds_to_break": ["Ga73–C82"], "bonds_free_to_break_or_stay": ["Si50–Si53"]}, "outcome": "No barrier was found along this path. DFT followed it downhill to the reacted state. It starts 0.35 eV below the reactants apart, with the gas's nearest atom 3.5 Å from one of the surface's. The gas can also stay whole, as the adsorbed complex, and the barrier from that is unknown.", "values": [{"quantity": "barrier from the path's start to its end", "definition": "No saddle was found, in r²SCAN+rVV10. The other methods didn't test that.", "eV": {"r²SCAN+rVV10": 0.0}}, {"quantity": "adsorption energy", "definition": "The energy of the adsorbed complex less that of the reactants apart. It's negative where the gas binds, before it reacts. Only places near the reacting sites were searched.", "eV": {"r²SCAN+rVV10": -1.35, "HSE06-D3(BJ)": -1.4, "rev-vdW-DF2": -1.29, "RPBE": 0.04}, "agreement": "The slab's 3 methods with dispersion agree on the sign, and span 0.11 eV, or 8% of r²SCAN+rVV10's value. RPBE, without dispersion, has the opposite sign to r²SCAN+rVV10."}, {"quantity": "reaction energy", "definition": "The energy of the path's end less that of the reactants apart. It's negative where the step releases energy. The product is the minimum in which this path ends, and may not be the lowest.", "eV": {"r²SCAN+rVV10": -3.18, "HSE06-D3(BJ)": -3.29, "rev-vdW-DF2": -2.94, "RPBE": -1.76}, "agreement": "The slab's 3 methods with dispersion agree on the sign, and span 0.35 eV, or 11% of r²SCAN+rVV10's value. RPBE, without dispersion, has the same sign as r²SCAN+rVV10."}, {"quantity": "reaction energy to the lowest product found", "definition": "The same equation's energy, to the lowest product of a separate search over sites and conformers, which a learned potential proposed and DFT relaxed. No path to that product was calculated. This case's series take this value. Its route or site, before it relaxed: with the molecule's Ga brought to a Si atom bonded to three Si, and its C to a Si atom bonded to three Si, across the bond between those. In it Si49 is bonded to Si48, Si52, Si41 and Ga73; Si52 is bonded to C82, Si44, Si43 and Si49; Ga73 is bonded to C75, C89, Si49 and Si56; C82 is bonded to H86, H87, C81 and Si52. It's the lower of the two in r²SCAN+rVV10, but in RPBE the product of the plain reaction energy lies lower.", "eV": {"r²SCAN+rVV10": -3.34, "HSE06-D3(BJ)": -3.37, "rev-vdW-DF2": -3.12, "RPBE": -1.71}, "agreement": "The slab's 3 methods with dispersion agree on the sign, and span 0.25 eV, or 7% of r²SCAN+rVV10's value. RPBE, without dispersion, has the same sign as r²SCAN+rVV10."}], "notes": ["HSE06-D3(BJ)'s exact exchange is on VASP's coarser grid (PRECFOCK = Fast). "], "states": {"about": "All of these are r²SCAN+rVV10's, unless a key names another method. An atom's number is its place in the cell, and a bonded neighbour is any atom within about 1.3 times the sum of the covalent radii, which at a saddle can be a mere contact. Energies count from the surface before the step, with any arriving gas far away. A slab's gap and edges are those of the whole thin slab at its k-points, surface states and underside included, so they aren't the material's own. Those points omit Γ, so they can overstate even the slab's gap, and serve only to compare states. Where a molecule has no bound empty level, its LUMO is a state of its box. The dipole is the whole cell's, and is positive where its positive end is on top. Bader's charges are left out where their basins were doubtful, and on a slab with covalent bonds between like atoms, where their signs can mislead. Hirshfeld's are on another scale, and are usually several times smaller. ", "in_order": [{"state": "the surface before the step", "is": "a minimum", "lengths_Å": {"Si50–Si53": 2.34}, "bonded_neighbours_Å": {"Si50": "Si53 2.34, Si42 2.38, Si41 2.38", "Si53": "Si44 2.33, Si45 2.33, Si50 2.34"}, "hirshfeld_charges_e": {"Si50": -0.08, "Si53": 0.1}, "gap_eV": {"r²SCAN+rVV10": 0.44, "HSE06-D3(BJ)": 0.8}, "band_edges_from_the_vacuum_eV": {"r²SCAN+rVV10": {"highest_filled": -5.34, "lowest_empty": -4.9}, "HSE06-D3(BJ)": {"highest_filled": -5.5, "lowest_empty": -4.7}}, "dipole_e_Å": -0.22}, {"state": "the arriving gas", "is": "a molecule of GaC₆H₁₅", "lengths_Å": {"Ga73–C82": 1.97}, "bonded_neighbours_Å": {"Ga73": "C82 1.97, C89 1.97, C75 1.97", "C82": "H86 1.10, H87 1.10, C81 1.53, Ga73 1.97"}, "hirshfeld_charges_e": {"Ga73": 0.46, "C82": -0.18}, "homo_lumo_gap_eV": {"r²SCAN+rVV10": 4.76, "HSE06-D3(BJ)": 5.5}}, {"state": "the adsorbed complex", "is": "a minimum off the path, the lowest that was found with the gas whole, which may lie at another site", "energy_eV": -1.35, "lengths_Å": {"Ga73–C82": 2.01, "Ga73–Si50": 2.51, "H76–Si53": 1.9}, "bonded_neighbours_Å": {"Si50": "Si41 2.36, Si53 2.36, Si42 2.36, Ga73 2.51", "Si53": "H76 1.90, Si45 2.33, Si44 2.34, Si50 2.36", "Ga73": "C89 2.00, C82 2.01, C75 2.03, Si50 2.51", "H76": "C74 1.15, Si53 1.90", "C82": "H87 1.10, H86 1.11, C81 1.52, Ga73 2.01"}, "hirshfeld_charges_e": {"Si50": -0.01, "Si53": 0.13, "Ga73": 0.27, "H76": 0.0, "C82": -0.18}, "gap_eV": {"r²SCAN+rVV10": 0.59, "HSE06-D3(BJ)": 0.95}, "dipole_e_Å": -0.16, "other_bonds_since_the_reactants": "Si53–H76 formed"}, {"state": "the path's start", "is": "no minimum, but the point from which DFT's free relaxation began, as the potential's search placed it", "energy_eV": -0.35, "lengths_Å": {"Ga73–Si50": 4.06, "C82–Si53": 3.87, "Ga73–C82": 1.99, "Si50–Si53": 2.35}}, {"state": "the path's end", "is": "a minimum", "energy_eV": -3.18, "lengths_Å": {"Ga73–Si50": 2.4, "C82–Si53": 1.91, "Ga73–C82": 3.99, "Si50–Si53": 2.42}, "bonded_neighbours_Å": {"Si50": "Si42 2.36, Si41 2.36, Si53 2.42, Ga73 2.40", "Si53": "C82 1.91, Si45 2.36, Si44 2.36, Si50 2.42", "Ga73": "C89 1.97, C75 1.98, Si50 2.40", "C82": "H86 1.10, H87 1.10, C81 1.53, Si53 1.91"}, "hirshfeld_charges_e": {"Si50": -0.03, "Si53": 0.11, "Ga73": 0.35, "C82": -0.15}, "gap_eV": {"r²SCAN+rVV10": 0.62, "HSE06-D3(BJ)": 0.98}, "dipole_e_Å": 0.24}]}, "structures": {"about": "Positions in Å of the reacting groups and the atoms that hold them, with the vacuum along +z. The slab is periodic in its plane, so two bonded atoms may be printed a cell apart. The minima and saddles are r²SCAN+rVV10's.", "the path's start": "Si41 4.24 6.80 13.79; Si42 6.80 9.35 13.78; Si44 6.65 4.07 13.77; Si45 9.51 6.93 13.77; Si50 5.90 7.70 15.25; Si53 7.47 6.11 14.53; Ga73 7.15 6.49 18.93; C74 6.42 9.04 20.38; C75 7.57 8.24 19.77; H76 6.77 9.97 20.85; H77 5.67 9.31 19.63; H78 5.90 8.47 21.16; H79 8.31 7.99 20.54; H80 8.12 8.84 19.04; C81 9.55 4.99 19.31; C82 8.68 5.49 18.15; H83 8.98 4.37 20.01; H84 10.39 4.37 18.96; H85 9.98 5.82 19.88; H86 9.28 6.13 17.48; H87 8.32 4.64 17.56; C88 4.25 6.19 19.72; C89 5.47 5.47 19.17; H90 4.43 6.61 20.72; H91 3.95 7.03 19.09; H92 3.38 5.52 19.81; H93 5.25 4.99 18.21; H94 5.76 4.64 19.84", "the path's end": "Si41 4.20 6.75 13.70; Si42 6.84 9.39 13.70; Si44 6.68 4.14 13.75; Si45 9.45 6.91 13.73; Si50 5.98 7.61 14.99; Si53 7.70 5.90 14.96; Ga73 5.44 8.17 17.26; C74 5.99 10.98 17.46; C75 6.49 9.65 18.05; H76 6.53 11.84 17.87; H77 6.11 11.01 16.37; H78 4.92 11.15 17.67; H79 6.37 9.65 19.14; H80 7.55 9.52 17.83; C81 7.23 5.65 17.83; C82 8.24 5.38 16.71; H83 6.24 5.25 17.60; H84 7.55 5.20 18.78; H85 7.15 6.73 18.03; H86 9.19 5.88 16.94; H87 8.46 4.31 16.66; C88 2.57 7.96 17.33; C89 3.81 7.36 18.01; H90 2.49 9.04 17.48; H91 2.59 7.79 16.25; H92 1.64 7.52 17.71; H93 3.84 6.28 17.85; H94 3.78 7.53 19.10"}, "run_times": ["search for the step's paths with the learned potential PET-MAD and D3(BJ) (94 atoms): 3,472 s on 16 vCPUs (AMD EPYC).", "first guesses at the step's saddles with the learned potential PET-MAD and D3(BJ) (94 atoms): 331 s on 16 vCPUs (AMD EPYC).", "searches for saddles and their ends with a learned potential, and not DFT, 3 runs (94 atoms): 30 to 246 s each on one shared H100.", "turning groups about their bonds, with no energies: 3 s on 4 vCPUs (AMD EPYC).", "relaxations with a learned potential, and not DFT, 2 runs (94 atoms): 24 to 64 s each on one shared H100.", "checks of the proposed structures with the learned potential PET-MAD and D3(BJ), 2 runs (94 atoms): 21 to 241 s each on 8 vCPUs (AMD EPYC).", "r²SCAN+rVV10 relaxation in VASP, with the learned potential PET-MAD choosing the steps, 8 runs (72 to 94 atoms): 260 to 1,467 s each on 32 vCPUs (AMD EPYC, Intel Xeon).", "r²SCAN+rVV10 single point in VASP, after a rough start in RPBE, 10 runs (72 to 94 atoms): 745 to 4,727 s each on 32 vCPUs (AMD EPYC, Intel Xeon).", "r²SCAN+rVV10 relaxation of a molecule in VASP, with the learned potential PET-MAD choosing the steps, 2 runs (22 atoms): 474 to 7,018 s each on 8 vCPUs (AMD EPYC).", "r²SCAN+rVV10 single point of a molecule in VASP, after a rough start in RPBE (22 atoms): 327 s on 8 vCPUs (AMD EPYC).", "r²SCAN+rVV10 search for saddles and their ends in VASP, with the learned potential PET-MAD choosing the steps (94 atoms): 2,467 s on 32 vCPUs (AMD EPYC).", "search for the lowest product with the learned potential PET-MAD and D3(BJ) (94 atoms): 450 s on 16 vCPUs (AMD EPYC).", "rev-vdW-DF2 single point in VASP, after a rough start in RPBE, 4 runs (72 to 94 atoms): 458 to 1,914 s each on 16 vCPUs (AMD EPYC, Intel Xeon).", "RPBE single point in VASP, after a rough start in RPBE, 4 runs (72 to 94 atoms): 275 to 793 s each on 16 vCPUs (AMD EPYC).", "HSE06-D3(BJ) single point in VASP, after a rough start in RPBE, 4 runs (72 to 94 atoms): 978 to 1,552 s each on 32 vCPUs (AMD EPYC, Intel Xeon).", "rev-vdW-DF2 single point of a molecule in VASP, after a rough start in RPBE (22 atoms): 172 s on 8 vCPUs (AMD EPYC).", "RPBE single point of a molecule in VASP, after a rough start in RPBE (22 atoms): 83 s on 8 vCPUs (AMD EPYC).", "HSE06-D3(BJ) single point of a molecule in VASP, after a rough start in RPBE (22 atoms): 109 s on 8 vCPUs (AMD EPYC).", "r²SCAN+rVV10 force constants by finite differences in VASP, 3 runs (72 to 94 atoms): 3,566 to 15,711 s each on 32 vCPUs (AMD EPYC).", "r²SCAN+rVV10 force constants by finite differences in VASP (22 atoms): 8,875 s on 8 vCPUs (Intel Xeon)."]}